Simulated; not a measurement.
{"formula": "La3ReO8", "space_group": "Cmcm", "property": "refractive index and optical absorption", "method": {"name": "r²SCAN by independent particles, moved to HSE06's gap, without excitons, local fields, phonons or spin–orbit coupling", "program": "dft", "known_error": "In our tests on 54 crystals with direct gaps over 1.2 eV, it missed the refractive index measured below the gap by 3% on average, while Abbe numbers were about a quarter too high, and absorption near the edge was often only half the measured."}, "notes": ["If p, d or f levels of Re form a band edge, spin–orbit coupling mixes them, which can brighten a weak or forbidden transition, though not one that parity forbids, and can shrink the spread between polarisations. r²SCAN misplaces the f levels of La, so the transitions from or to them are unreliable.", "The onsets share the error of HSE06's gap. In our tests on 25 oxides of early transition metals to which it gave 2 to 4 eV, HSE06 missed the measured gap, mostly an edge of absorption, by 0.4 eV on average, and was usually too wide.", "The remaining notes are on the crystal's structure and ground state.", "The gap in r²SCAN is typically 20 to 30% too narrow, by our tests."], "caution": "Some of these results are doubtful; see the notes after them.", "structure": {"cell": {"a": 8.69, "b": 12.465, "c": 6.23}, "sites": [["La", "4c", 0, 0.1027, 0.25], ["La", "8g", 0.2238, 0.3847, 0.25], ["Re", "4c", 0, 0.6803, 0.25], ["O", "4c", 0, 0.5345, 0.25], ["O", "4c", 0, 0.8365, 0.25], ["O", "8e", 0.1641, 0, 0], ["O", "8f", 0, 0.3042, 0.0472], ["O", "8g", 0.217, 0.6877, 0.25]], "relaxed_in": "r²SCAN", "starting_structure": "a calculated one from the Materials Project"}, "values": {"refractive_index_at_long_wavelengths": 2.29, "electronic_permittivity": 5.25, "refractive_index_at_589_nm": 2.41, "refractive_index_at_589_nm_by_polarisation": {"along a": 2.43, "along b": 2.38, "along c": 2.41}, "birefringence_at_long_wavelengths": 0.031, "birefringence_at_589_nm": 0.047, "abbe_number": 13, "onset_of_direct_absorption_at_1_per_μm_eV": 3.27, "onset_above_band_gap_eV": 0.05, "onset_of_direct_absorption_at_10_per_μm_eV": 3.58, "direct_absorption_at_589_nm_per_μm": 0, "efficiency_of_an_ideal_solar_cell_0.5_μm_thick_by_direct_absorption_percent": 2.3}, "ground_state": {"method": "r²SCAN", "program": "dft", "energy_above_hull_meV_per_atom": 17, "magnetic_order": "none"}, "notes_on_the_results": {"notes": ["Every transition is moved up by 0.92 eV, which makes the least direct gap 3.23 eV, as in HSE06. That is also its band gap, to within 0.02 eV.", "The transition across r²SCAN's least direct gap, at Γ, is weak: its Kane energy 2|p|²/m is 0.12 eV, as a mean over polarisations (0.04 along a, 0.00 along b and 0.32 along c). That is summed over the 2 transitions within about 0.03 eV of the lowest. The first transition at that point whose mean Kane energy is 1 eV or more lies 0.96 eV higher.", "Some polarisation reaches 1 per μm at 3.24 eV, and at 3.50 eV all of them do, a spread of 0.26 eV. By axis, it is first reached at 3.30 eV along a, 3.50 eV along b and 3.24 eV along c.", "Up to 10 eV, the mean ε₂, smoothed, has peaks of 6.7 at 4.4 eV and 3.5 at 6.7 eV.", "Spin–orbit coupling, which is left out, narrows the least direct gap by 0.10 eV, and may move the onsets by as much.", "The remaining notes are on the crystal's structure and ground state.", "The crystal's relaxation began in space group P2_1/m with 24 atoms in the primitive cell, and ended within 0.03 Å of the higher symmetry of space group Cmcm.", "The crystal lies 17 meV per atom above another structure of this formula, one built by analogy with a form of Pr₃ReO₈, in space group P2_1/c."]}, "run_times": {"this_property": ["HSE06 single point with band energies (24 atoms, 30 k-points, bands at 7 k-points): 29 s on 16 vCPUs (AMD EPYC).", "r²SCAN single point with independent-particle optics, 2 runs (24 atoms, 60 k-points): 40 s (1 k-point for the optics, 117 empty bands) and 17 min (155 empty bands) on 4 vCPUs (AMD EPYC).", "Together these used 78 vCPU-minutes."]}}